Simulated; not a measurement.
{"formula": "LiAmF4", "space_group": "I4_1/a", "property": "effective masses", "method": {"name": "r²SCAN without spin–orbit coupling or phonons, as the bare bands' conductivity masses, averaged over each edge's carriers at 300 K", "program": "The DFT code and BoltzTraP2 26.3.1"}, "notes": ["A carrier's mass is the harmonic mean over directions.", "The distance to the next band is the least at one k-point, among the states within 0.1 eV of the edge.", "The moments are held in their order, which a real crystal may have lost at 300 K. Another order, even of nearly the same energy, can halve or double a heavy mass.", "Values are capped at 50 mₑ. A heavier mass is only rough, and the interpolation's noise can make it far too light.", "In reality an actinide's 5f bands are much changed by spin–orbit coupling and by correlation, which are left out, so the figures for any edge that is made of them are only a rough guide.", "Coordinates of k are in the reciprocal axes of the conventional cell.", "The remaining notes are on the crystal's structure and ground state.", "Nearly all the compounds of Am from which the hull is built are copies of like elements' compounds, so a missing competing phase is likelier than usual.", "A partly filled 5f shell has several states in r²SCAN, and a calculation can end in one that is up to 0.1 eV per atom above the lowest, with another gap and another ranking of the magnetic orders. In our tests against measurement, r²SCAN bound trivalent americium too weakly, by about 0.8 eV for each Am atom, and tetravalent by 0.4. So it can make americium divalent where it really isn't.", "The ground state's moments on americium are the spins alone, without the orbital moments that spin–orbit coupling brings. In trivalent americium, the usual kind, the orbital moment cancels the spin, so americium may really have no moment.", "r²SCAN puts the filled 5f levels of americium too high and the empty ones too low, so the real gap may be much wider than r²SCAN's, as it was by 1.5 to 2 eV in our tests of three dioxides.", "With spin–orbit coupling a gap in r²SCAN is usually too narrow, so it needn't be nearer the real one than the gap without.", "r²SCAN can choose the wrong magnetic order, or give one to a crystal that really has none."], "caution": "Some of these results are doubtful; see the notes after them.", "structure": {"origin_choice": 2, "cell": {"a": 5.267, "c": 11.291}, "sites": [["Li", "4a", 0, 0.25, 0.125], ["Am", "4b", 0, 0.25, 0.625], ["F", "16f", 0.1622, 0.0191, 0.7916]], "relaxed_in": "r²SCAN", "starting_structure": "a guess, made by putting other elements into another crystal's structure, with its cell estimated from like compounds, by learned potentials and a fit to DFT's volumes"}, "values": {"electron_mass_mₑ": "over 50", "electron_masses_by_direction_mₑ": {"in the ab plane": "over 50", "along c": "over 50"}, "electron_density_of_states_mass_mₑ": "over 50", "conduction_bottom_at": "zone-boundary point k = (0.5, 0.5, 0)", "distance_to_the_next_conduction_band_of_its_spin_eV": 2.66, "hole_mass_mₑ": "over 50", "hole_masses_by_direction_mₑ": {"in the ab plane": "over 50", "along c": "over 50"}, "hole_density_of_states_mass_mₑ": "over 50", "valence_top_at": "zone-boundary point k = (0.5, 0.5, 0)", "distance_to_the_next_valence_band_of_its_spin_eV": 0.0}, "ground_state": {"method": "r²SCAN", "program": "dft", "energy_above_hull_meV_per_atom": 19, "magnetic_order": "antiferromagnetic"}, "notes_on_the_results": {"notes": ["Spin–orbit coupling, which is left out, takes much of r²SCAN's gap, so the real masses may be far from these, and even several times lighter.", "Electrons, whose edge lies at the zone-boundary point k = (0.5, 0.5, 0): 790 mₑ in the ab plane and 1900 along c, with a harmonic mean of 990. Their density-of-states mass, with all bands and valleys, is 52 mₑ. At the edge's own wavevector, the next band of its spin lies 2.66 eV higher. Among the states within 0.1 eV of the edge, that vertical distance is no smaller.", "The valence band comes within 0.02 eV of its top at the zone-boundary point k = (0.5, 0.5, 0) too.", "Holes, whose edge lies at the zone-boundary point k = (0.5, 0.5, 0): 940 mₑ in the ab plane and 4700 along c, with a harmonic mean of 1300. Their band comes within 0.02 eV of that edge at the zone-boundary point k = (0.5, 0.5, 0), where the gap counts as direct. Their density-of-states mass, with all bands and valleys, is 87 mₑ. At the edge's own wavevector, the next band of its spin lies 0.02 eV lower. Among the states within 0.1 eV of the edge, that vertical distance falls to zero.", "The gap of these bands, 0.99 eV, is well under HSE06's, 3.90, so their edges may be other states than the real ones, or have other shapes.", "The remaining notes are on the crystal's structure and ground state.", "The crystal's relaxation began in space group C2/c with 12 atoms in the primitive cell, and ended within 0.03 Å of the higher symmetry of space group I4_1/a."], "on_the_method": {"known_error": "We have no test on magnets or on bands as narrow as its electrons' and holes', whose masses depend strongly on the functional, and whose real carriers often hop as small polarons."}}, "run_times": {"this_property": ["r²SCAN single point with band energies, 5 runs (12 atoms, 245 k-points, spin-polarised): from 18 s (bands at 103 k-points) to 74 s (bands at 320 k-points) on 16 vCPUs, summing to 3.5 min.", "BoltzTraP2, band interpolation and Boltzmann transport (12 atoms, 8 bands, 103 irreducible k-points): 6 s on 4 vCPUs (AMD EPYC).", "Together these used 56 vCPU-minutes."]}}